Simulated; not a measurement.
{"formula": "In2TiF8", "space_group": "C2/m", "property": "band gap", "method": {"name": "HSE06, without phonons or spin–orbit coupling, but for the values that name the coupling", "program": "dft", "known_error": "We have no test on such crystals, and in our tests on other compounds of early transition metals HSE06 was usually wider than the measured gap, mostly an edge of absorption, by 0.4 to 1.0 eV."}, "notes": ["Coordinates of k are in the reciprocal axes of the conventional cell."], "values": {"band_gap_eV": 2.96, "gap_type": "indirect", "valence_top_at": "zone-boundary point k = (0.5, 0.5, −0.5)", "conduction_bottom_at": "zone-boundary point k = (1, 0, −0.5)", "least_direct_gap_eV": 3.09, "least_direct_gap_at": "zone-boundary point k = (1, 0, −0.5)", "band_gap_with_spin_orbit_eV": 2.96}, "structure": {"cell": {"a": 10.619, "b": 4.841, "c": 6.518, "beta": 93.16}, "sites": [["In", "4i", 0.1239, 0, 0.4779], ["Ti", "2a", 0, 0, 0], ["F", "4i", 0.1389, 0, 0.8278], ["F", "4i", 0.3133, 0, 0.4585], ["F", "8j", 0.0833, 0.2499, 0.1786]], "relaxed_in": "r²SCAN+U+rVV10 (U = 1.4 eV on Ti)", "starting_structure": "a calculated one from the Alexandria database"}, "ground_state": {"method": "r²SCAN+U+rVV10", "program": "dft", "energy_above_hull_meV_per_atom": 131, "band_gap_eV": 2.2, "magnetic_order": "none"}, "notes_on_the_results": {"notes": ["Spin–orbit coupling doesn't change the gap in r²SCAN on this structure, and so is taken not to change HSE06's."]}, "run_times": {"this_property": ["HSE06 single point with band energies (11 atoms, 64 k-points, bands at 1 k-point): 14 s on 16 vCPUs (AMD EPYC).", "r²SCAN single point, 2 runs (11 atoms): 7 s (60 k-points) and 43 s (240 k-points) on 4 vCPUs (Intel Xeon).", "r²SCAN single point with band energies, 3 runs (11 atoms, 60 k-points): from 6 s (bands at 24 k-points) to 12 s (bands at 107 k-points) on 4 vCPUs, summing to 26 s.", "r²SCAN+SOC single point with band energies (11 atoms, 60 k-points, with a search for the band edges over many further k-points): 9 s on 16 vCPUs (AMD EPYC).", "Together these used 11 vCPU-minutes.", "Of these, the runs added for a hybrid functional (methods run: HSE06) used 3.7 vCPU-minutes.", "Of these, the runs added for a study of the band edges with spin–orbit coupling (methods run: r²SCAN, r²SCAN+SOC) used 7.5 vCPU-minutes.", "A calculation may also rest on runs that weren't added for it."]}}